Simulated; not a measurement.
{"material": "Fm-3m VN(100) on Im-3m Cs(100)", "family": "joints between two conductors", "design": {"substrate": "Cs", "film": "VN", "fit": 1}, "method": "One abrupt interface between two stoichiometric slabs in vacuum, at 0 K, with the film strained to the substrate. Indices are on the axes of each space group's standard setting. Each crystal was relaxed beforehand in r²SCAN+rVV10 in VASP. The learned potential PET-MAD ranked its faces and endings, and with D3 chose the arrangement, and but for magnetic metals and some other magnets set the film's thinning and inner displacements and each slab's far face, which DFT holds as they are. r²SCAN+rVV10 in our DFT code (PAW, 480 eV, dipole correction) relaxed up to 6 Å on each side of the interface, and the same atoms of each slab alone, for up to three pairs of endings. The values are those of the pair with the highest work of separation less the cost of its two cuts, which is the potential's less what the bare slabs gain in DFT.", "check_against_measurements": {"summary": "The works were compared with published values for 30 pairs. The 6 pairs of solid elements, whose values rest on estimated surface energies, were 0.27 J/m² off (root mean square), but the 24 of a metal on a carbide, nitride or boride, mostly measured as liquid drops and then raised by 28% (the median by which the solid metals' calculated surface energies exceed their liquids' measured surface tensions), were 1.3 J/m² too high on average, and their differences hardly beat predicting none (1.15 against 1.26 J/m²). The work functions of 41 faces, nearly all of elements, were 0.31 eV off, and 0.11 eV too low on average. Works between other compounds, and the distance, are unchecked. About a fifth of the library was added after this comparison: most of its magnets, ordered alloys and semimetals, every crystal of over 24 atoms, and those with Pr, Nd or a noble gas.", "properties": {"work of separation": {"bar": "missed, with an error in a change of 1.18 J/m², against a bar of 0.45 and 1.44 for predicting no change", "least_change_taken_as_resolved": "1.45 J/m²"}, "contact potential": {"bar": "missed, with an error in a change of 0.41 eV, against a bar of 0.30 and 0.82 for predicting no change", "least_change_taken_as_resolved": "0.45 eV"}}}, "warnings": ["VN is taken to have no magnetic order, and so has no spin here, whether or not r²SCAN would give it a moment.", "Nothing tests how far the two crystals would react in time, or whether this interface could be grown. Other faces, endings or oxygen contents can give very different values."], "substrate": {"formula": "Cs", "space_group": "Im-3m", "lattice_lengths_A": [6.161, 6.161, 6.161], "face": "(100)", "cells_in_the_ending": 1, "outer_planes_before_relaxing": "Cs, Cs at 3.1 Å", "bare_work_function_eV": 2.04}, "film": {"formula": "VN", "space_group": "Fm-3m", "lattice_lengths_A": [4.099, 4.099, 4.099], "face": "(100)", "cells_in_the_ending": 1, "outer_planes_before_relaxing": "VN, VN at 2.0 Å", "on_the_relaxed_bare_face": "each element's outermost atom lies at a depth of 0.0 Å for N and 0.3 Å for V", "note": "The lattice lengths are the unstrained crystal's, and the bare levels the strained film's.", "bare_work_function_eV": 3.76}, "fit": "9 cells of VN(100) on 2 of Cs(100), with [01-1] along [01-1], in 75.9 Å² and 116 atoms; the film is strained by +0.2% and +0.2% in the plane and +0.1% along its normal", "values": {"work_of_separation_J_per_m2": 0.53, "shortest_distance_across_A": 2.97, "contact_potential_eV": 1.73}, "standard_errors": {}, "definitions": {"work_of_separation_J_per_m2": "The energy to part the interface into two relaxed slabs, with the film still strained.", "shortest_distance_across_A": "The shortest distance between an atom of the substrate and one of the film.", "contact_potential_eV": "The film's work function less the substrate's, on the bare faces that join."}, "search": ["the learned potential PET-MAD, with D3's dispersion, relaxed 32 placings, and has a work of separation of 0.47 J/m² for this one", "VN ends, before relaxing and in one cell of its face, in VN, VN at 2.0 Å"], "other_endings": [], "bonding": "shortest distance across 2.97 Å (N–Cs, the film's atom first); contacts within 1.17 times their covalent radii and 0.7 Å of both atoms' shortest: N–Cs 6.6 per nm² at 2.97–3.62 Å, V–Cs 1.3 per nm² at 3.15 Å", "structure": {"cell_A": [[6.161, 6.161, 0.0], [-6.161, 6.161, 0.0], [0.0, 0.0, 35.84]], "symbols": "Cs Cs Cs Cs Cs Cs Cs Cs V N V N V N V N V N V N V N V N V N V N V N V N V N V N V N V N V N V N V N V N V N V N V N V N V N V N V N V N V N V N V N V N V N V N V N V N V N V N V N V N V N V N V N V N V N V N V N V N V N V N V N V N V N V N", "substrate_atoms": 8, "positions_from_the_learned_potential_A": [[-3.08, 9.24, 6.71], [0.0, 6.16, 9.78], [-3.03, 9.28, 12.93], [-6.11, 6.21, 15.89], [3.08, 9.24, 6.71], [0.0, 12.32, 9.78], [-3.04, 3.12, 12.93], [0.06, 6.19, 15.9], [4.18, 6.07, 28.89], [4.19, 8.13, 29.13], [2.14, 6.07, 27.09], [4.19, 6.07, 26.98], [4.19, 6.07, 24.94], [2.13, 6.07, 24.94], [2.23, 6.22, 23.02], [4.2, 6.0, 22.86], [4.11, 5.98, 20.75], [2.1, 6.13, 20.91], [2.28, 6.0, 18.98], [4.23, 6.06, 18.68], [0.08, 1.96, 28.89], [0.08, 4.02, 29.13], [4.19, 8.12, 27.09], [0.08, 1.96, 26.98], [0.08, 1.96, 24.94], [4.19, 8.12, 24.94], [4.07, 8.01, 23.02], [0.01, 1.91, 22.88], [-0.01, 2.01, 20.76], [4.13, 8.07, 20.88], [4.13, 8.18, 18.97], [0.06, 1.91, 18.7], [2.13, 4.02, 28.89], [2.13, 6.07, 29.13], [0.08, 4.01, 27.09], [2.14, 4.01, 26.98], [2.13, 4.02, 24.94], [0.08, 4.02, 24.94], [0.23, 3.9, 23.03], [2.21, 4.08, 22.89], [2.2, 4.11, 20.77], [0.15, 4.01, 20.93], [0.01, 3.87, 18.98], [2.12, 4.02, 18.69], [0.08, 10.18, 28.89], [0.08, 12.23, 29.13], [-1.97, 10.17, 27.09], [0.08, 10.17, 26.98], [0.08, 10.18, 24.94], [-1.98, 10.18, 24.94], [-1.85, 10.07, 23.02], [0.16, 10.18, 22.86], [0.17, 10.1, 20.75], [-1.92, 10.12, 20.88], [-2.01, 10.15, 18.97], [0.09, 10.22, 18.66], [-4.03, 6.07, 28.89], [-4.03, 8.13, 29.13], [0.08, 12.23, 27.09], [-4.02, 6.07, 26.98], [-4.03, 6.07, 24.94], [0.08, 12.23, 24.94], [0.03, 12.17, 23.01], [-4.07, 6.13, 22.87], [-3.97, 6.15, 20.77], [0.07, 12.22, 20.86], [0.09, 12.19, 19.02], [-4.07, 6.09, 18.68], [-1.98, 8.13, 28.89], [-1.97, 10.18, 29.13], [-4.02, 8.12, 27.09], [-1.97, 8.12, 26.98], [-1.98, 8.12, 24.94], [-4.03, 8.12, 24.94], [2.01, 2.08, 23.02], [-2.05, 8.06, 22.89], [-2.05, 8.02, 20.77], [-4.08, 8.18, 20.89], [-3.97, 8.17, 18.97], [-1.95, 8.12, 18.69], [2.13, 8.13, 28.89], [2.13, 10.18, 29.13], [0.08, 8.12, 27.09], [2.14, 8.12, 26.98], [2.13, 8.12, 24.94], [0.08, 8.12, 24.94], [-0.06, 8.22, 23.02], [2.07, 8.2, 22.89], [2.04, 8.2, 20.77], [0.02, 8.07, 20.91], [0.15, 8.28, 18.98], [2.12, 8.11, 18.69], [-1.98, 4.02, 28.89], [-1.97, 6.07, 29.13], [2.14, 10.17, 27.09], [-1.97, 4.01, 26.98], [-1.98, 4.02, 24.94], [2.13, 10.18, 24.94], [-3.89, 4.14, 23.02], [-1.9, 3.94, 22.89], [-1.86, 3.95, 20.77], [-3.96, 4.06, 20.89], [2.15, 10.15, 18.97], [-1.98, 4.04, 18.69], [0.08, 6.07, 28.89], [0.08, 8.13, 29.13], [-1.97, 6.07, 27.09], [0.08, 6.07, 26.98], [0.08, 6.07, 24.94], [-1.98, 6.07, 24.94], [-2.08, 5.93, 23.02], [0.08, 6.06, 22.95], [0.07, 6.0, 20.75], [-1.95, 6.01, 20.92], [-2.12, 6.13, 18.98], [0.08, 6.06, 18.84]], "relaxed_positions_A": [[-3.08, 9.24, 6.71], [0.0, 6.16, 9.78], [-3.08, 9.28, 12.81], [-6.17, 6.27, 15.62], [3.08, 9.24, 6.71], [0.0, 12.32, 9.78], [-3.09, 3.12, 12.81], [-0.0, 6.23, 15.6], [4.17, 6.03, 28.66], [4.18, 8.08, 28.9], [2.12, 6.03, 26.85], [4.18, 6.03, 26.75], [4.17, 6.03, 24.71], [2.12, 6.03, 24.71], [2.25, 6.16, 22.74], [4.21, 5.92, 22.65], [4.18, 6.04, 20.57], [2.12, 6.02, 20.67], [2.21, 5.96, 18.76], [4.2, 6.03, 18.45], [0.06, 1.92, 28.66], [0.07, 3.98, 28.9], [4.18, 8.08, 26.85], [0.07, 1.92, 26.75], [0.07, 1.92, 24.71], [4.17, 8.08, 24.71], [4.04, 7.92, 22.74], [-0.03, 1.88, 22.65], [0.07, 1.92, 20.55], [4.17, 8.09, 20.65], [4.12, 8.15, 18.74], [0.06, 1.89, 18.44], [2.12, 3.98, 28.66], [2.12, 6.03, 28.9], [0.07, 3.97, 26.85], [2.13, 3.97, 26.75], [2.12, 3.98, 24.71], [0.07, 3.98, 24.71], [0.21, 3.84, 22.75], [2.21, 4.05, 22.68], [2.1, 3.99, 20.62], [0.07, 3.98, 20.67], [0.06, 3.91, 18.76], [2.12, 3.99, 18.45], [0.06, 10.14, 28.66], [0.07, 12.19, 28.9], [-1.98, 10.13, 26.85], [0.07, 10.13, 26.75], [0.07, 10.14, 24.71], [-1.99, 10.14, 24.71], [-1.82, 9.99, 22.75], [0.17, 10.17, 22.65], [0.06, 10.14, 20.57], [-1.99, 10.13, 20.66], [-2.02, 10.09, 18.75], [0.08, 10.15, 18.44], [-4.04, 6.03, 28.66], [-4.04, 8.08, 28.9], [0.07, 12.19, 26.85], [-4.04, 6.03, 26.75], [-4.04, 6.03, 24.71], [0.07, 12.19, 24.71], [0.07, 12.18, 22.76], [-4.08, 6.14, 22.65], [-4.05, 6.02, 20.56], [0.07, 12.19, 20.64], [0.08, 12.14, 18.76], [-4.06, 6.05, 18.43], [-1.99, 8.08, 28.66], [-1.99, 10.14, 28.9], [-4.04, 8.08, 26.85], [-1.98, 8.08, 26.75], [-1.99, 8.08, 24.71], [-4.04, 8.08, 24.71], [1.96, 2.07, 22.75], [-2.07, 8.01, 22.68], [-1.96, 8.06, 20.62], [-4.03, 8.09, 20.65], [-4.0, 8.16, 18.74], [-1.97, 8.04, 18.47], [2.12, 8.08, 28.66], [2.12, 10.14, 28.9], [0.07, 8.08, 26.85], [2.13, 8.08, 26.75], [2.12, 8.08, 24.71], [0.07, 8.08, 24.71], [-0.07, 8.21, 22.75], [2.05, 8.17, 22.69], [2.12, 8.04, 20.65], [0.07, 8.09, 20.67], [0.07, 8.18, 18.77], [2.1, 8.07, 18.51], [-1.99, 3.98, 28.66], [-1.99, 6.03, 28.9], [2.12, 10.13, 26.85], [-1.98, 3.97, 26.75], [-1.99, 3.98, 24.71], [2.12, 10.14, 24.71], [-3.89, 4.15, 22.75], [-1.91, 3.89, 22.68], [-1.96, 3.99, 20.62], [-4.03, 3.96, 20.66], [2.17, 10.14, 18.75], [-1.96, 3.98, 18.44], [0.06, 6.03, 28.66], [0.07, 8.08, 28.9], [-1.98, 6.03, 26.85], [0.07, 6.03, 26.75], [0.07, 6.03, 24.71], [-1.99, 6.03, 24.71], [-2.11, 5.89, 22.76], [0.07, 6.03, 22.72], [0.06, 6.04, 20.62], [-1.99, 6.02, 20.67], [-2.06, 5.99, 18.76], [0.07, 6.03, 18.56]], "largest_force_eV_per_A": 0.146}, "run_times": ["structure search with the learned potential PET-MAD and D3 (116 atoms): 371 s on 16 vCPUs (AMD EPYC).", "r²SCAN+rVV10 relaxation of a slab in our DFT code, 3 runs (8 to 116 atoms): 42 to 2,607 s each on 16 vCPUs (AMD EPYC).", "r²SCAN+rVV10 single point of a slab in our DFT code, 2 runs (8 to 116 atoms): 31 to 527 s each on 16 vCPUs (AMD EPYC).", "r²SCAN+rVV10 relaxation of a slab in our DFT code (108 atoms): 380 s on 16 vCPUs (AMD EPYC).", "r²SCAN+rVV10 single point of a slab in our DFT code (108 atoms): 95 s on 16 vCPUs (AMD EPYC)."]}